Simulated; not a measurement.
{"formula": "GaV2O4", "space_group": "I4_1/amd", "property": "magnetic ground state among collinear orders", "method": {"name": "r²SCAN+U (U = 1 eV on V)", "program": "dft", "known_error": "On oxides and halides with a U in our tests, it told rightly whether a magnet has a net moment or is an antiferromagnet in 158 of 184, missed measured ordered moments by 0.3 μB on average, and gave an order to 10 of 11 that really have none. Its competing phases and elements may have used one too. Put on one zero, their energies agreed within 0.13 meV per atom in nine of ten, but about one magnetic run in fifty ended in another state."}, "notes": ["The moments are spins alone, and a site's is that within a sphere whose radius is about 0.4 of its atom's shortest bond."], "caution": "Some of these results are doubtful; see the notes after them.", "values": {"magnetic_order": "antiferromagnetic", "kind_of_order_is_decided_in_this_method": true, "net_moment_μB_per_formula_unit": 0.0, "site_moments_μB": {"V": [1.83, -1.83]}, "list_of_orders": [{"order": "the ground state's order (spins opposed in none of the V–V pairs at 2.94 Å, all at 2.99 Å and none at 5.21 Å)", "energy_meV_per_magnetic_atom": -145}, {"order": "spins opposed in all of the V–V pairs at 2.94 Å, half at 2.99 Å and all at 5.21 Å", "energy_meV_per_magnetic_atom": -106}, {"order": "spins opposed in half of the V–V pairs at 2.94 Å, 3/4 at 2.99 Å and half at 5.21 Å", "energy_meV_per_magnetic_atom": -100}, {"order": "spins opposed in none of the V–V pairs at 2.94 Å, half at 2.99 Å and all at 5.21 Å", "energy_meV_per_magnetic_atom": -77}, {"order": "parallel spins", "energy_meV_per_magnetic_atom": 0}]}, "structure": {"origin_choice": 2, "cell": {"a": 5.874, "c": 8.524}, "sites": [["Ga", "4a", 0, 0.75, 0.125], ["V", "8d", 0, 0, 0.5], ["O", "16h", 0, 0.0049, 0.2541]], "relaxed_in": "r²SCAN+U (U = 1 eV on V)", "starting_structure": "a calculated one from the Open Quantum Materials Database"}, "ground_state": {"method": "r²SCAN+U", "program": "dft", "energy_above_hull_meV_per_atom": 0}, "notes_on_the_results": {"notes": ["By their coarse meshes of k-points, the list's energies can be several meV off.", "Spins are parallel out to 2.94 Å, and opposed in all of the V–V pairs at 2.98 Å. The spins form alternating (001) layers, 2.1 Å apart.", "This is the lowest state found from nine collinear starts. The list's distances and energies, per V, are from rougher runs with fewer k-points, on the structure relaxed from parallel spins. With the two compared states relaxed and with the full k-points, this state lies 151 meV per V below parallel spins. The list leaves out further states, from −51 up.", "The electrons with a U may settle in several states, and this is the lowest that a search found in this cell.", "The crystal comes out as a metal with its U, which suits insulators: a U favours moments, and an order of charges or orbitals that would open a gap can be missed."]}}